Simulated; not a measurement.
{"formula": "Cs6H5F", "space_group": "C2/m", "property": "Bader charges", "method": {"name": "r²SCAN+rVV10, with Bader's analysis of the density", "program": "our DFT code", "known_error": "In our tests on over 100 crystals, our DFT code's and VASP's mean charges of an element differed by 0.01 e in the median, and by about 0.3 e at most, in perchlorates, where our DFT code's match a calculation with all the electrons."}, "notes": ["A Bader charge is not an oxidation state: in a salt it's usually smaller, and in an alloy it also counts how the atoms share the space.", "Our own script averages the atoms' charges, and gives any maximum of the density on a bond between two like atoms of a non-metal or metalloid to those atoms.", "The remaining notes are on the crystal's structure and ground state.", "The gap in r²SCAN+rVV10 is typically 20 to 30% too narrow, by our tests."], "values": {"mean_charges_e": {"Cs": 0.78, "H": -0.76, "F": -0.89}, "mean_basin_volumes_Å3": {"Cs": 40.9, "H": 19.2, "F": 18.4}}, "structure": {"cell": {"a": 7.616, "b": 13.192, "c": 7.61, "beta": 109.51}, "sites": [["Cs", "4i", 0.2585, 0, 0.7425], ["Cs", "8j", 0.2432, 0.3382, 0.7449], ["H", "2a", 0, 0, 0], ["H", "4g", 0, 0.3314, 0], ["H", "4h", 0, 0.1661, 0.5], ["F", "2d", 0, 0.5, 0.5]], "relaxed_in": "r²SCAN+rVV10", "starting_structure": "a calculated one from the Alexandria database"}, "ground_state": {"method": "r²SCAN+rVV10", "program": "our DFT code", "energy_above_hull_meV_per_atom": 8, "magnetic_order": "none"}, "run_times": {"this_property": ["Our DFT code, r²SCAN+rVV10 single point with Bader charges (12 atoms, 5×5×5 k-mesh): 10 s on 16 vCPUs (Intel Xeon)."]}}